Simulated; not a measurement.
{"formula": "ScZr2Ru5Si2", "space_group": "P4/mbm", "property": "Bader charges", "method": {"name": "r²SCAN, with Bader's analysis of the density", "program": "our DFT code", "known_error": "In our tests on over 100 crystals, our DFT code's and VASP's mean charges of an element differed by 0.01 e in the median, and by about 0.3 e at most, in perchlorates, where our DFT code's match a calculation with all the electrons."}, "notes": ["Sites are numbered by element in the order of the structure's list, and are given only where an element's atoms differ by 0.05 e or more.", "A Bader charge is not an oxidation state: in a salt it's usually smaller, and in an alloy it also counts how the atoms share the space.", "Our own script averages the atoms' charges, and gives any maximum of the density on a bond between two like atoms of a non-metal or metalloid to those atoms.", "Electrons between the atoms, as in an electride, count as an atom's unless the density has a maximum there."], "structure": {"cell": {"a": 9.793, "c": 3.248}, "sites": [["Sc", "2a", 0, 0, 0], ["Zr", "4g", 0.174, 0.674, 0], ["Ru", "2c", 0, 0.5, 0.5], ["Ru", "8j", 0.069, 0.2128, 0.5], ["Si", "4g", 0.3733, 0.8733, 0]], "relaxed_in": "r²SCAN", "starting_structure": "a calculated one from the Alexandria database"}, "values": {"mean_charges_e": {"Sc": 1.52, "Zr": 1.72, "Ru": -1.27, "Si": 0.71}, "charges_of_unlike_sites_e": {"Ru1": -1.12, "Ru2": -1.31}, "mean_basin_volumes_Å3": {"Sc": 9.8, "Zr": 13.5, "Ru": 19.9, "Si": 9.7}}, "ground_state": {"method": "r²SCAN", "program": "our DFT code", "energy_above_hull_meV_per_atom": 11, "magnetic_order": "none"}, "run_times": {"this_property": ["Our DFT code, r²SCAN single point with Bader charges (20 atoms, 288 k-points): 44 s on 16 vCPUs (Intel Xeon)."]}}